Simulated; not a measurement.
{"formula": "BP", "crystal": "BP", "space_group": "F-43m", "property": "how much a point defect lowers the lattice thermal conductivity", "of": {"defect": "As on B's site", "site": "4a (0, 0, 0)", "charge": 0, "unpaired_electrons": 0, "guest's_distance_from_that_site_in_r²SCAN_Å": 0.0, "masses_amu": {"As": 74.9, "B": 10.8}, "1e20_per_cm3_as_percent_of_the_atoms": 0.12}, "series": ["Defects on B's site in BP, at a charge of 0, as scatterers of heat", "As on B's site in BP, at each charge, as a scatterer of heat", "As on B's site in different crystals, at a charge of 0, as a scatterer of heat"], "method": {"programs": "VASP 6.6.1 for the forces, phono3py 4.13 for three-phonon scattering and the Boltzmann equation, FourPhonon 1.3 for four-phonon scattering, and our own scripts for the sum over the three lowest branches, isotope scattering (by Tamura's formula), relaxations, force constants and T-matrix", "steps": ["The defect's spin and starting structure were taken from a separate search of ours in VASP, among several structures. By that search's energies in r²SCAN, set against HSE06's band edges, this is its stable charge for Fermi levels from 1.48 to 1.96 eV above the valence-band top, in a gap of 1.96 eV.", "It was relaxed in r²SCAN in supercells of 64 and 216 sites, and from r²SCAN's structure in HSE06 and in PBEsol in 64, each at that method's own lattice constants. Since one k-point can distort a defect in the small supercell, r²SCAN relaxed it there with 4 symmetric ones, and the force that one alone then leaves was taken out of the other two methods' relaxations. Its distances and stretching constants are given for the large supercell in r²SCAN, and for the small one in the other two.", "In each of those, force constants were calculated for the guest and its first neighbours, and for any far-moved or spin-bearing atoms and their neighbours, by moves of ±0.02 Å, with symmetry used for equivalent atoms. In r²SCAN's small supercell that was done for the nearest 17 atoms, out to about the second neighbours, and every method takes the outer ones' part from there. HSE06 and PBEsol take the change from the small supercell to the large one from r²SCAN. Further out, to about 9 Å, the change in the force constants comes from the defect's strain and the pure crystal's third-order constants.", "Each phonon's rate of scattering is the T-matrix's, which holds to all orders for one defect in an endless crystal (after Mingo and others, 2010). It's averaged over the defect's orientations, multiplied by the concentration, and added to the phonon's other rates. A rate that is given for a frequency is a weighted mean over the phonons within about 12% of it, each scaled to it as the fourth power (or within about 20% and as the square, for the pure crystal's). So near a sharp resonance it can be far from the rate at that very frequency. Mass and bonds interfere, so their separate parts don't add up to the whole. A resonance here is a frequency at which one scattering channel's phase shift rises through an odd multiple of π/2, where that channel scatters as strongly as it can. It may be sharp or very broad, and is counted only if the shift goes on by at least 0.1π before it falls back. The shifts are found with the crystal's spectrum smoothed over about 0.2% of its highest frequency, so a resonance that needs a sharper feature of that spectrum, such as a flat band's edge, isn't counted. In 200 tests on coarser grids of frequencies and wavevectors, 96% gave the same result within 3%. In the others the lowest resonance moved by up to 60%, or was found on only one grid.", "The pure crystal was relaxed in each method, at 0 K and with no thermal expansion. HSE06's was relaxed in r²SCAN with the hybrid's change in the forces and stress added, as found in a supercell of 64 atoms.", "Its harmonic force constants come from moving each atom by ±0.02 Å, in r²SCAN in a supercell of 216 atoms. HSE06's and PBEsol's are those, plus the method's own difference from r²SCAN in 64 atoms. Each supercell has one k-point, away from Γ, and a cutoff of 420 eV. The dipoles' long-range part has VASP's Born charges in PBEsol, and the electronic permittivity in r²SCAN from our DFT code.", "Its third- and fourth-order constants were fitted to the forces in small, randomly shaken supercells, in r²SCAN and in PBEsol. HSE06 has no fit of its own. It takes r²SCAN's, with the third order multiplied by 1.04, the ratio of the two methods' cubic forces in one shaken supercell.", "The conductivity is the lattice's alone, with three-phonon, four-phonon and natural isotope scattering, and is a mean over directions unless one is named. Relaxation times were summed over a mesh of 29,791 wavevectors, except in the three lowest branches, which our own script summed over 6,000 distinct ones that crowd towards Γ. There the three- and four-phonon rates are interpolated, with the three-phonon ones near Γ calculated on meshes two and four times as fine. For longer waves than were calculated, both are taken to fall as the square of the frequency. What the full solution of the Boltzmann equation adds to the relaxation times' result was taken from a mesh of 9,261 wavevectors, and the tunnelling between branches was added."], "known_error": "This method missed our pass mark against measurements at 300 K. For 11 impurities that give few free carriers, r²SCAN's added thermal resistivity is typically off by a factor of 1.6, either way, where the mark was 1.5. The worst three are off by 2.5 to 3, and the conductivity itself typically by 22%. Of 21 pairs of their samples that differ clearly, 15 are in the right order. A twelfth impurity gave no result. The change in the force constants is cut off beyond the nearest atoms, in every method alike. Against r²SCAN's own forces for a frozen sound wave, on ten dopants, that put the bonds' part of the scattering off by about 10% in the middle of the acoustic band, and by a typical factor of 1.5 (2.7 at worst) at the lowest frequencies tested, either way. Against published calculations of 12 defects, r²SCAN's added resistivity is within 40% for nine. For three shallow dopants it's about two to four times smaller than theirs, which we haven't explained."}, "results": {"r²SCAN": {"mean_conductivity_at_300_K_W_per_m_K": {"pure": 452, "1e17 per cm³": 446, "1e18 per cm³": 414, "1e19 per cm³": 303, "1e20 per cm³": 129, "1e21 per cm³": 41.0}, "defects_per_cm3_that_lower_it_by": {"a tenth": 1.3e+18, "half": 2.7e+19}, "with_1e20_defects_per_cm3": {"fall_at_300_K_percent": 71, "added_thermal_resistivity_at_300_K_m_K_per_kW": 5.5, "conductivity_at_300_K_with_part_of_the_scattering_W_per_m_K": {"the change of mass alone": 159, "the change of the bonds alone": 161}, "other_conductivities_W_per_m_K": {"at 200 K": {"pure": 903, "with_defects": 192}, "at 400 K": {"pure": 297, "with_defects": 102}, "at 600 K": {"pure": 177, "with_defects": 76.5}, "with boundaries that limit free paths to 20 nm, at 300 K": {"pure": 34.1, "with_defects": 25.7}, "with boundaries that limit free paths to 100 nm, at 300 K": {"pure": 105, "with_defects": 53.3}, "with boundaries that limit free paths to 1000 nm, at 300 K": {"pure": 272, "with_defects": 80.7}}, "below_which_half_of_the_heat_is_carried_by_relaxation_times_at_300_K": {"frequency_THz": {"pure": 5.7}, "free_path_nm": {"pure": 540}}, "mean_scattering_rates_of_phonons_at_300_K_per_ns": {"1.5 THz": {"by_the_defects": 0.47, "by_their_mass_alone": 0.16, "by_their_bonds_alone": 0.23, "in_the_pure_crystal": 2.3}, "2 THz": {"by_the_defects": 2.1, "by_their_mass_alone": 0.59, "by_their_bonds_alone": 0.81, "in_the_pure_crystal": 4.8}, "3 THz": {"by_the_defects": 95, "by_their_mass_alone": 4.3, "by_their_bonds_alone": 6.9, "in_the_pure_crystal": 7.2}, "4 THz": {"by_the_defects": 190, "by_their_mass_alone": 27, "by_their_bonds_alone": 100, "in_the_pure_crystal": 6.8}, "6 THz": {"by_the_defects": 78, "by_their_mass_alone": 250, "by_their_bonds_alone": 79, "in_the_pure_crystal": 15}, "8 THz": {"by_the_defects": 120, "by_their_mass_alone": 84, "by_their_bonds_alone": 100, "in_the_pure_crystal": 36}}}, "lowest_resonance": {"frequency_THz": 3.5}, "the_guest's_neighbours": [{"to": "4 P", "distance_Å": 2.29, "stretching_constant_eV_per_Å2": 9.6}], "B's_neighbours_in_the_pure_crystal": [{"to": "4 P", "distance_Å": 1.96, "stretching_constant_eV_per_Å2": 9.3}], "principal_stiffnesses_against_moving_that_atom_alone_eV_per_Å2": {"As": [18.6, 18.6, 18.6], "B in the pure crystal": [19.9, 19.9, 19.9]}}, "HSE06": {"mean_conductivity_at_300_K_W_per_m_K": {"pure": 513, "1e17 per cm³": 507, "1e18 per cm³": 473, "1e19 per cm³": 341, "1e20 per cm³": 140, "1e21 per cm³": 44.8}, "defects_per_cm3_that_lower_it_by": {"a tenth": 1.4e+18, "half": 2.5e+19}, "with_1e20_defects_per_cm3": {"fall_at_300_K_percent": 73, "added_thermal_resistivity_at_300_K_m_K_per_kW": 5.2, "conductivity_at_300_K_with_part_of_the_scattering_W_per_m_K": {"the change of mass alone": 173, "the change of the bonds alone": 176}, "other_conductivities_W_per_m_K": {"at 200 K": {"pure": 1010, "with_defects": 208}, "at 400 K": {"pure": 339, "with_defects": 112}, "at 600 K": {"pure": 202, "with_defects": 84.3}, "with boundaries that limit free paths to 20 nm, at 300 K": {"pure": 35.3, "with_defects": 26.7}, "with boundaries that limit free paths to 100 nm, at 300 K": {"pure": 112, "with_defects": 56.3}, "with boundaries that limit free paths to 1000 nm, at 300 K": {"pure": 305, "with_defects": 86.4}}, "below_which_half_of_the_heat_is_carried_by_relaxation_times_at_300_K": {"frequency_THz": {"pure": 5.9}, "free_path_nm": {"pure": 550}}, "mean_scattering_rates_of_phonons_at_300_K_per_ns": {"1.5 THz": {"by_the_defects": 0.46, "by_their_mass_alone": 0.16, "by_their_bonds_alone": 0.22, "in_the_pure_crystal": 2.2}, "2 THz": {"by_the_defects": 2.1, "by_their_mass_alone": 0.57, "by_their_bonds_alone": 0.77, "in_the_pure_crystal": 4.2}, "3 THz": {"by_the_defects": 110, "by_their_mass_alone": 4.2, "by_their_bonds_alone": 6.5, "in_the_pure_crystal": 6.2}, "4 THz": {"by_the_defects": 170, "by_their_mass_alone": 26, "by_their_bonds_alone": 100, "in_the_pure_crystal": 6.6}, "6 THz": {"by_the_defects": 75, "by_their_mass_alone": 250, "by_their_bonds_alone": 75, "in_the_pure_crystal": 12}, "8 THz": {"by_the_defects": 120, "by_their_mass_alone": 84, "by_their_bonds_alone": 110, "in_the_pure_crystal": 32}}}, "lowest_resonance": {"frequency_THz": 3.4}, "the_guest's_neighbours": [{"to": "4 P", "distance_Å": 2.27, "stretching_constant_eV_per_Å2": 10.3}], "B's_neighbours_in_the_pure_crystal": [{"to": "4 P", "distance_Å": 1.96, "stretching_constant_eV_per_Å2": 10.1}], "principal_stiffnesses_against_moving_that_atom_alone_eV_per_Å2": {"As": [19.5, 19.5, 19.5], "B in the pure crystal": [21.0, 21.0, 21.0]}}, "PBEsol": {"mean_conductivity_at_300_K_W_per_m_K": {"pure": 475, "1e17 per cm³": 470, "1e18 per cm³": 438, "1e19 per cm³": 320, "1e20 per cm³": 135, "1e21 per cm³": 43.9}, "defects_per_cm3_that_lower_it_by": {"a tenth": 1.4e+18, "half": 2.7e+19}, "with_1e20_defects_per_cm3": {"fall_at_300_K_percent": 72, "added_thermal_resistivity_at_300_K_m_K_per_kW": 5.3, "conductivity_at_300_K_with_part_of_the_scattering_W_per_m_K": {"the change of mass alone": 162, "the change of the bonds alone": 169}, "other_conductivities_W_per_m_K": {"at 200 K": {"pure": 938, "with_defects": 203}, "at 400 K": {"pure": 314, "with_defects": 107}, "at 600 K": {"pure": 187, "with_defects": 79.9}, "with boundaries that limit free paths to 20 nm, at 300 K": {"pure": 33.5, "with_defects": 25.7}, "with boundaries that limit free paths to 100 nm, at 300 K": {"pure": 104, "with_defects": 54.5}, "with boundaries that limit free paths to 1000 nm, at 300 K": {"pure": 280, "with_defects": 84.3}}, "below_which_half_of_the_heat_is_carried_by_relaxation_times_at_300_K": {"frequency_THz": {"pure": 5.5}, "free_path_nm": {"pure": 600}}, "mean_scattering_rates_of_phonons_at_300_K_per_ns": {"1.5 THz": {"by_the_defects": 0.52, "by_their_mass_alone": 0.18, "by_their_bonds_alone": 0.22, "in_the_pure_crystal": 2.5}, "2 THz": {"by_the_defects": 2.5, "by_their_mass_alone": 0.66, "by_their_bonds_alone": 0.81, "in_the_pure_crystal": 4.5}, "3 THz": {"by_the_defects": 300, "by_their_mass_alone": 5.1, "by_their_bonds_alone": 7.3, "in_the_pure_crystal": 5.9}, "4 THz": {"by_the_defects": 90, "by_their_mass_alone": 35, "by_their_bonds_alone": 170, "in_the_pure_crystal": 6.4}, "6 THz": {"by_the_defects": 76, "by_their_mass_alone": 180, "by_their_bonds_alone": 71, "in_the_pure_crystal": 13}, "8 THz": {"by_the_defects": 100, "by_their_mass_alone": 74, "by_their_bonds_alone": 95, "in_the_pure_crystal": 41}}}, "lowest_resonance": {"frequency_THz": 3.3}, "the_guest's_neighbours": [{"to": "4 P", "distance_Å": 2.28, "stretching_constant_eV_per_Å2": 9.9}], "B's_neighbours_in_the_pure_crystal": [{"to": "4 P", "distance_Å": 1.96, "stretching_constant_eV_per_Å2": 9.5}], "principal_stiffnesses_against_moving_that_atom_alone_eV_per_Å2": {"As": [18.0, 18.0, 18.0], "B in the pure crystal": [19.6, 19.6, 19.6]}}}, "agreement": "At 300 K, 1e20 of these defects per cm³ lower the mean conductivity by 71% in r²SCAN, 73% in HSE06 and 72% in PBEsol. So the methods agree closely on the added resistivity, whose largest value is 1.07 times the smallest. Beside that of the B that it replaces, the guest's mean stiffness is 7% lower in r²SCAN, 7% lower in HSE06 and 8% lower in PBEsol. In every method the changes of mass and of the bonds scatter about equally. The lowest resonance is at 3.5 THz in r²SCAN, 3.4 THz in HSE06 and 3.3 THz in PBEsol.", "structure": {"host": {"cell_in_Å": {"r²SCAN": {"a": 4.532}, "HSE06": {"a": 4.516}, "PBEsol": {"a": 4.521}}, "sites_in_r²SCAN": [["B", "4a", 0.0, 0.0, 0.0], ["P", "4c", 0.25, 0.25, 0.25]], "starting_structure": "a measured one from the Crystallography Open Database"}, "the_guest's_place_in_r²SCAN_as_fractions_of_the_cell": [0.0, 0.0, 0.0], "nearby_atoms_in_r²SCAN_in_Å_from_the_guest_with_x_along_a_and_y_in_the_plane_of_a_and_b": [["As", 0.0, 0.0, 0.0], ["P", 1.32, 1.32, 1.32], ["P", -1.32, -1.32, 1.32], ["P", -1.32, 1.32, -1.32], ["P", 1.32, -1.32, -1.32], ["B", 2.31, 2.31, -0.01], ["B", -2.31, -2.31, -0.01], ["B", -2.31, -0.01, -2.31], ["B", 0.01, 2.31, -2.31], ["B", 2.31, -0.01, 2.31], ["B", 0.01, -2.31, 2.31], ["B", 2.31, -2.31, 0.01], ["B", -0.01, -2.31, -2.31], ["B", 2.31, 0.01, -2.31], ["B", -2.31, 2.31, 0.01], ["B", -2.31, 0.01, 2.31], ["B", -0.01, 2.31, 2.31]]}, "notes": {"on all the methods": ["These values are for this defect alone, spread at random, with no clusters or precipitates. The higher concentrations may be far more than the crystal can dissolve.", "Spin–orbit coupling is left out.", "In r²SCAN, the added resistivity at 1e20 per cm³ changes by 0.33% without the finest mesh of wavevectors, by relaxation times, and by 2% if the second neighbours' own force constants come from the strain alone.", "The pure crystal's own force constants and scattering rates were calculated once beforehand, in 77 core-hours, which the runs below leave out."], "on r²SCAN": ["Left free, it lost some of the symmetry of r²SCAN's structure in the small supercell, but gained only 18 meV by that. The single k-point lacks that symmetry too and is the likely cause, so it was relaxed again with the symmetry held, and that is the structure used."], "on HSE06": ["Force constants that should be equal differ from their mean by up to 0.87 eV/Å², or 3.9% of a host atom's stiffness, so they are rough."], "on PBEsol": ["Left free, it lost some of the symmetry of r²SCAN's structure in the small supercell, but gained only 2 meV by that. The single k-point lacks that symmetry too and is the likely cause, so it was relaxed again with the symmetry held, and that is the structure used."]}, "run_times": ["r²SCAN relaxation in VASP (64 atoms): 288 s on 32 vCPUs (AMD EPYC).", "r²SCAN relaxation in VASP, 3 runs (64 to 216 atoms): 30 to 716 s each on 16 vCPUs (AMD EPYC, Intel Xeon).", "r²SCAN force constants in VASP, 7 runs (64 to 216 atoms): 310 to 1,382 s each on 16 vCPUs (AMD EPYC, Intel Xeon).", "the change in the force constants, and the supercell's stability, 8 runs: 1 to 3 s each on 4 vCPUs (AMD EPYC, Intel Xeon).", "the T-matrix, and the Boltzmann equation in phono3py, 3 runs: 321 to 471 s each on 16 vCPUs (AMD EPYC, Intel Xeon).", "the scattering's phase shifts, for any resonances, 3 runs: 72 to 93 s each on 16 vCPUs (AMD EPYC, Intel Xeon).", "HSE06 relaxation in VASP (64 atoms): 172 s on 16 vCPUs (AMD EPYC).", "HSE06 force constants in VASP, 2 runs (64 atoms): 661 to 1,030 s each on 16 vCPUs (AMD EPYC, Intel Xeon).", "PBEsol relaxation in VASP, 2 runs (64 atoms): 50 to 63 s each on 16 vCPUs (Intel Xeon).", "PBEsol force constants in VASP, 2 runs (64 atoms): 126 to 135 s each on 16 vCPUs (AMD EPYC)."]}